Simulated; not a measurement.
{"formula": "Ta3VIr4", "space_group": "P2/m", "property": "Mössbauer parameters", "of": {"nucleus": "193Ir"}, "method": {"name": "r²SCAN", "program": "dft", "known_error": "These runs use's own PAW data, which differ from the ground state's."}, "notes": ["Spin–orbit coupling is left out, which can move the gradients at and beside Ta and Ir. In our tests it moved some heavy elements' by next to nothing, and Bi's in Bi₂Se₃ by over half.", "Where the asymmetry is near 1, the signs and Vzz's axis say little."], "caution": "Some of these results are doubtful; see the notes after them.", "values": {"sites": {"Ir1": {"isomer_shift_mm_per_s": 0.97, "quadrupole_splitting_mm_per_s": -0.96, "Vzz_1e21_V_per_m2": -5.61, "asymmetry": 0.83, "Vzz_axis": "along b (towards a neighbouring Ir)"}, "Ir2": {"isomer_shift_mm_per_s": 1.07, "quadrupole_splitting_mm_per_s": -0.83, "Vzz_1e21_V_per_m2": -5.4, "asymmetry": 0.14, "Vzz_axis": "at 52° to its shortest bond (to Ta)"}, "Ir3": {"isomer_shift_mm_per_s": 1.02, "quadrupole_splitting_mm_per_s": 0.52, "Vzz_1e21_V_per_m2": 3.4, "asymmetry": 0.08, "Vzz_axis": "at 47° to its shortest bond (to Ta)"}}, "mean_isomer_shift_mm_per_s": 1.02}, "structure": {"cell": {"a": 4.752, "b": 2.85, "c": 9.3, "beta": 102.78}, "sites": [["Ta", "1a", 0, 0, 0], ["Ta", "2m", 0.2736, 0, 0.7393], ["V", "1g", 0.5, 0, 0.5], ["Ir", "1e", 0.5, 0.5, 0], ["Ir", "1f", 0, 0.5, 0.5], ["Ir", "2n", 0.2355, 0.5, 0.2527]], "relaxed_in": "r²SCAN", "starting_structure": "a calculated one from the Alexandria database"}, "ground_state": {"method": "r²SCAN", "program": "dft", "energy_above_hull_meV_per_atom": 36, "magnetic_order": "none"}, "notes_on_the_results": {"notes": ["The parameters are for atoms at rest. Velocities are for the γ ray of 73 keV. The splitting has the sign of eQVzz, for the ground level's tabulated quadrupole moment Q of +751 mb (Stone, IAEA, INDC(NDS)-0833, 2021). A site's number counts its element's sites in the structure's order.", "At Ir3, a coarser mesh of k-points changes the quadrupole splitting by 0.04 mm/s.", "By Löwdin's projections in the DFT code, Ir1's d orbitals hold 7.93 electrons, and dxy + dx²−y² − (dxz + dyz)/2 − dz² is +0.01, with z along the axis of Vzz; Ir2's d orbitals hold 7.92 electrons, and dxy + dx²−y² − (dxz + dyz)/2 − dz² is +0.01, with z along the axis of Vzz; Ir3's d orbitals hold 7.92 electrons, and dxy + dx²−y² − (dxz + dyz)/2 − dz² is −0.01, with z along the axis of Vzz. These counts move charge from anions to cations, so they compare only between sites with like neighbours, and to about 0.03 electron. A positive imbalance makes Vzz more positive, but uneven p orbitals, which aren't counted, often outweigh it.", "The isomer shift is against Ir metal, from the density at the nucleus by a straight line that is fitted to the measured shifts of 7 sites. So few sites make the known error itself unsure, and five of them are complex ions, which we calculated in salts of our own choice."]}, "run_times": {"this_property": ["r²SCAN single point with electric field gradients (8 atoms, 3,264 k-points): 84 s on 16 vCPUs (Intel Xeon).", "r²SCAN single point with electric field gradients on a coarser k-mesh as a check (8 atoms, 1,540 k-points): 3.7 min on 4 vCPUs (Intel Xeon).", "r²SCAN single point (8 atoms, 840 k-points): 14 s on 16 vCPUs (AMD EPYC).", "Together these used 41 vCPU-minutes."]}}